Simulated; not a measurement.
{"reaction": "[RuO₂(OH)(H₂O)₂]⁺ + H₂O + 2 H⁺ + 2 e⁻ ⇌ [Ru(OH)₃(H₂O)₃]⁺", "what": "Reduction of Ru(VI) with only water's ligands, at a net charge of +1, to Ru(IV), with a proton for each electron", "about": "An equilibrium in water at 25 °C and infinite dilution, of the sort that decides what wet etches, cleans and polishes dissolve and keep in solution. A complex here has one central atom, and is given in its lowest form found, with whatever number of bound waters that has. Ions and ligands are crossed to fill series, so many of these species would really precipitate, polymerise or react further, or form too slowly to be seen, and none of that is considered.", "series": ["Reduction of M(VI) with only water's ligands, at a net charge of +1, to M(IV), with a proton for each electron", "Reduction of Ru(VI) with only water's ligands, at a net charge of q, to Ru(IV), with a proton for each electron"], "method": {"solvent": "There are two models of the water, both inside a continuum. The fuller one gives each solute 12 explicit outer waters, beyond any that are bound to its centre. The other has no outer waters. The continuum has no hydrogen bonds, and hydrates small or highly charged ions too weakly, so without outer waters a reaction that neutralises charge is often too favourable by many powers of ten.", "structures": "The learned potential OrbMol-v2, with a cheap continuum and corrections from DFT, searched the number of bound waters, the donors, the protons' places, the shape and the conformation. The lowest forms were then relaxed in B3LYP-D4 by PySCF, in C-PCM water with SMD's radii, with def2-SVP on H to F, def2-TZVP on heavier atoms (less the main groups' f functions), and diffuse functions on N, chalcogens and halogens. They were ranked by their free energy in ωB97M-V, the main method, less 8 kJ/mol for each bound water, which is our estimate of its gain from outer waters. The lowest was given outer waters, as were any close second and any likely form with one or two more bound waters, which may last only among outer ones. The lowest of those was then taken, by that method and the potential's vibrations, or by DFT's own where those were in doubt. It's used in every method. The model with no outer waters uses the form from which that cluster was begun, which needn't be its own lowest. Except under its clusters, a species is described below as it is with no outer waters.", "outer_waters": "The learned potential searched about 250 arrangements of the outer waters on that form, and B3LYP-D4 relaxed the whole of the likeliest cluster in which the solute keeps its protons and ligands. Its vibrations are from one-sided differences of DFT's forces, less the potential's estimate of their anharmonic error. A solute X has the chemical potential of X(H₂O)₁₂, less that of (H₂O)₁₂ at a twelfth of the liquid's concentration. One minimum so stands for the liquid's many arrangements. Bound waters may come off as it relaxes, which leaves more than 12 outer ones, and those further ones are subtracted at water's own chemical potential. The solute's conformation isn't searched again among the waters, so it may keep an inner hydrogen bond that they would really open. A free ligand, or an ion with only water's ligands, usually has the mean of two or three independent searches. Any CCSD(T) value with outer waters is ωB97M-V's, plus what CCSD(T) changes in the reaction without them, in which each proton is for this counted as H₃O⁺ less H₂O. There is none if a species has another form among the waters.", "free_energies": "All methods share the terms for nuclear motion: a rigid rotor with B3LYP-D4's unscaled harmonic vibrations, from differences of its forces, with Grimme's free-rotor entropy for modes under about 100 cm⁻¹. Small imaginary wavenumbers, which waters' nearly free turns often give, count as real. The terms include the spin's multiplicity and the symmetry number, which for a complex and its clusters is that of its donors on the nearest ideal polyhedron, halved if it's chiral and its ligand isn't. A linear complex has the whole molecule's, if that is larger. Other forms, conformers and orbital degeneracy aren't counted. Solutes are at 1 mol/L, and water is the pure liquid.", "stand_ins": "So it searched again, with a closed-shell element standing in for the centre, for the outer waters of [RuO₂(OH)(H₂O)₂]⁺. DFT relaxed both results with the real element, and the second was taken if it was clearly lower or a new form.", "energies": "Final energies are single points by PySCF, in the def2-TZVPD basis with density fitting, in SMD's continuum of water at 25 °C, with SMD18's radii for Br and I and at least 2 Å for each metal. Elements past Kr have def2's scalar-relativistic core potentials, and there is no other relativity, no spin–orbit coupling and no counterpoise correction. The second continuum is C-PCM, with 1.2 times the van der Waals radii (1.32 Å for H, and at least 2.4 Å for metals) and no surface tensions. The values in a vacuum are on the same structures. There most ions with two or more negative charges don't bind their last electrons, which only the basis holds in. Open shells are unrestricted. Several fillings of the centre's open shell were tried where its levels lie close. ", "water": "With outer waters, a water molecule's chemical potential is the step from (H₂O)₁₂ to (H₂O)₁₃, by the means of about 16 searches of each. Without them, it's that of one molecule in the continuum, at 55.34 mol/L.", "electrons": "The electron is at the standard hydrogen electrode, with H₂ gas at 1 bar calculated in the same method.", "properties": "Charges, spins and Wiberg's bond orders are of ωB97M-V's orbitals in SMD, in intrinsic atomic orbitals that are built on the free atoms' Hartree–Fock orbitals. The frontier levels are that calculation's too, where the lowest empty one is often a diffuse state, and the dipole is about the centre of mass.", "tests": "Of 464 species that were searched again with twice the starts, 13 came out over 14 kJ/mol lower with outer waters, which is 2.5 powers of ten in a constant, and 13 as much higher. The largest fall was 25 kJ/mol. Of 925 searches of outer waters on ions that had several, 1 ended over 25 kJ/mol above their middle one, or the lower of two. Such a stray is left out, but wouldn't be noticed in a complex with a ligand, which nearly always has only one. In 189 reactions with no outer waters, ωB97M-V/def2-QZVPPD was 2.9 kJ/mol from the main method on average (4.2% of their free energies' mean size). In 189 reactions with no outer waters, ωB97M-V by Psi4 was 0.9 kJ/mol from the main method on average (1.3% of their free energies' mean size).", "runs": "The runs below include those on rival forms, whose warnings needn't apply to the forms that are used."}, "doubts": ["Some of these results are doubtful; see the notes after them."], "results": [{"model": "with 12 outer waters", "equation": "[RuO₂(OH)(H₂O)₂]⁺ + H₂O + 2 H⁺ + 2 e⁻ ⇌ [Ru(OH)₃(H₂O)₃]⁺", "known_error": "Against 76 potentials that were measured, or follow from measured constants, ωB97M-V's values with 12 outer waters were 0.20 V off on average (34% of their mean size), with a mean error of +0.12. The other methods' average misses were: PBE0-D3(BJ) 0.19, r²SCAN-D4 0.31, CCSD(T) 0.08 (on 12). Between like-charged cases that differ only in the ion or the ligand, the 104 changes were off by 35% of their measured mean size, and 96% of the 83 of 0.2 V or more had the right sign. Within one oxidation state, the 46 changes were off by 14% of their measured mean size, and 100% of the 35 of 0.2 V or more had the right sign. The check of ωB97M-V, whose marks were 0.3 V, 50% and 85%, was passed. For the 6 with this case's charges, the mean error was +0.16, with a standard deviation of 0.28. For the 47 with only water's ligands, the mean error was +0.14, with a standard deviation of 0.27. Too few have this ion to give an error for those.", "scatter": "Independent searches of one solute's outer waters scatter by about 6 kJ/mol, which here is a standard deviation of about 0.03 in the value.", "standard potential against the hydrogen electrode, in V": {"ωB97M-V": 1.51, "PBE0-D3(BJ)": 1.27, "r²SCAN-D4": 0.96}, "agreement": "The 3 methods agree in sign, and span 0.55, or 36% of ωB97M-V's value. They share the structures and the model of the water, whose errors aren't in that spread."}, {"model": "with no outer waters", "equation": "[RuO₂(OH)(H₂O)₂]⁺ + H₂O + 2 H⁺ + 2 e⁻ ⇌ [Ru(OH)₃(H₂O)₃]⁺", "known_error": "Against 76 potentials that were measured, or follow from measured constants, ωB97M-V's values with no outer waters were 0.47 V off on average (83% of their mean size), with a mean error of +0.43. The other methods' average misses were: PBE0-D3(BJ) 0.36, r²SCAN-D4 0.27, LC-ωPBE-D3(BJ) 0.44, CCSD(T) 0.29 (on 12). Between like-charged cases that differ only in the ion or the ligand, the 104 changes were off by 29% of their measured mean size, and 99% of the 83 of 0.2 V or more had the right sign. Within one oxidation state, the 46 changes were off by 18% of their measured mean size, and 100% of the 35 of 0.2 V or more had the right sign. The check of ωB97M-V, whose marks were 0.3 V, 50% and 85%, was missed. For the 6 with this case's charges, the mean error was +0.26, with a standard deviation of 0.21. For the 47 with only water's ligands, the mean error was +0.43, with a standard deviation of 0.37. Too few have this ion to give an error for those.", "standard potential against the hydrogen electrode, in V": {"ωB97M-V": 1.45, "PBE0-D3(BJ)": 1.25, "r²SCAN-D4": 0.91, "LC-ωPBE-D3(BJ)": 1.48}, "agreement": "The 4 methods agree in sign, and span 0.57, or 39% of ωB97M-V's value. They share the structures and the model of the water, whose errors aren't in that spread.", "in_another_continuum": {"ωB97M-V in C-PCM": 1.49}}], "change_per_unit_of_pH_V": -0.059, "free_energy's_parts_kJ_per_mol, with H₂ as the reductant": {"ωB97M-V energy in a vacuum": -382.5, "ωB97M-V SMD solvation": 22.6, "B3LYP-D4 nuclear motion, with spin and symmetry": 80.7, "total with no outer waters": -279.2, "ωB97M-V change to the model with outer waters": -12.1, "total with 12 outer waters": -291.3}, "species": [{"species": "[RuO₂(OH)(H₂O)₂]⁺", "spin": "singlet", "spins_tried": ["triplet", "singlet"], "coordination_number": 5, "shape": "trigonal bipyramidal", "opposite_each_other": ["H₂O and H₂O"], "bonds_to_the_centre": [{"donor": "O", "B3LYP-D4_lengths_Å": [1.675, 1.676], "ωB97M-V_bond_orders": [1.52, 1.52]}, {"donor": "OH", "B3LYP-D4_lengths_Å": [1.875], "ωB97M-V_bond_orders": [0.75]}, {"donor": "H₂O", "B3LYP-D4_lengths_Å": [2.062, 2.101], "ωB97M-V_bond_orders": [0.34, 0.32]}], "ωB97M-V_charges_e": {"Ru": 1.84, "H₂O, on average": 0.26, "OH": -0.34, "O, on average": -0.51}, "most_positive_proton": {"on": "O", "ωB97M-V_charge_e": 0.462, "B3LYP-D4_bond_length_Å": 0.977}, "ωB97M-V_levels_eV": {"highest filled": -10.884, "lowest empty": -2.538}, "ωB97M-V_dipole_D": 3.44, "ωB97M-V_SMD_solvation_energy_kJ_per_mol": -363.6, "B3LYP-D4_zero_point_energy_kJ_per_mol": 190.9, "symmetry_number": 2, "searched": {"relaxations by the learned potential": 660, "constitutions ranked by DFT": 28, "forms that DFT began to relax": 19}, "other_forms": [{"form": "[RuO₂(OH)(H₂O)₂]⁺", "spin": "triplet", "shape": "trigonal bipyramidal", "donors": {"H₂O": 2, "O": 2, "OH": 1}, "free_energy_above_it_with_no_outer_waters_kJ_per_mol": {"ωB97M-V": -3.2, "PBE0-D3(BJ)": -7.2, "r²SCAN-D4": 1.0, "LC-ωPBE-D3(BJ)": -14.8}}, {"form": "[RuO(OH)₃(H₂O)₂]⁺", "spin": "singlet", "shape": "octahedral", "donors": {"OH": 3, "O": 1, "H₂O": 2}, "free_energy_above_it_with_no_outer_waters_kJ_per_mol": {"ωB97M-V": 19.2, "PBE0-D3(BJ)": 22.8, "r²SCAN-D4": 8.1, "LC-ωPBE-D3(BJ)": 23.2}}], "B3LYP-D4_harmonic_wavenumbers_cm⁻¹": "139 165 199 203 229 240 282 291 300 425 438 539 644 663 689 851 888 920 966 1098 1601 1603 3673 3683 3691 3749 3752", "B3LYP-D4_atoms_Å": "Ru 0.000 0.000 0.000; O -1.123 0.862 -1.499; O 0.488 -1.291 -1.268; O 1.179 -0.836 1.526; O -1.351 -0.449 0.884; O 1.039 1.314 0.016; H 2.128 -0.866 1.298; H -1.533 0.220 -2.110; H -1.833 1.458 -1.193; H 1.110 -1.938 -0.884; H 0.924 -1.752 1.747", "forms_compared_with_outer_waters": {"about": "Each is from its own search, and as DFT left it. Their free energies are by ωB97M-V and the learned potential's vibrations, and are unsure by about 10 kJ/mol. ", "forms": [{"form": "[RuO₂(OH)(H₂O)₂]⁺", "spin": "singlet", "shape": "trigonal bipyramidal", "donors": {"H₂O": 2, "OH": 1, "O": 2}, "free_energy_kJ_per_mol": 0}, {"form": "[RuO₂(OH)(H₂O)₂]⁺", "spin": "triplet", "shape": "trigonal bipyramidal", "donors": {"H₂O": 2, "O": 2, "OH": 1}, "free_energy_kJ_per_mol": 1}]}, "its_clusters_with_outer_waters": [{"hydrogen_bonds_given_to_the_outer_waters": 5, "hydrogen_bonds_taken_from_them": 1, "ωB97M-V_charge_on_them_e": 0.46, "B3LYP-D4_bonds_to_the_centre_Å": {"O": [1.678, 1.678], "OH": [1.868], "H₂O": [2.071, 2.081]}, "ωB97M-V_chemical_potential_less_that_with_no_outer_waters_kJ_per_mol": -45.7}, {"hydrogen_bonds_given_to_the_outer_waters": 5, "hydrogen_bonds_taken_from_them": 2, "ωB97M-V_charge_on_them_e": 0.46, "B3LYP-D4_bonds_to_the_centre_Å": {"O": [1.676, 1.677], "OH": [1.884], "H₂O": [2.05, 2.081]}, "ωB97M-V_chemical_potential_less_that_with_no_outer_waters_kJ_per_mol": -41.9}], "the_first_cluster's_B3LYP-D4_atoms_Å": "Ru 0.000 0.000 0.000; O -0.998 0.232 -1.812; O -0.423 -1.817 -0.100; O 0.989 -0.247 1.802; O -1.186 0.901 0.773; O 1.454 0.362 -0.756; H 1.673 -0.970 1.663; H -0.512 -0.372 -2.473; H -1.916 -0.158 -1.688; H -0.087 -2.383 0.650; H 0.288 -0.608 2.463; O 2.578 -2.249 1.067; H 3.413 -2.478 1.503; H 1.941 -2.975 1.281; O 2.430 -2.421 -1.789; H 2.527 -3.371 -1.954; H 2.488 -2.329 -0.813; O -1.147 -3.409 -4.262; H -0.692 -4.198 -4.598; H -1.792 -3.176 -4.949; O 0.417 -3.780 1.525; H 0.087 -3.831 2.449; H -0.063 -4.471 1.004; O 0.420 -1.317 -3.338; H -0.100 -2.068 -3.705; H 1.102 -1.721 -2.745; O -1.066 -5.463 -0.050; H -1.447 -4.807 -0.682; H -0.564 -6.084 -0.600; O -3.294 -0.956 -1.190; H -4.139 -0.740 -1.614; H -3.081 -1.884 -1.452; O -2.032 -3.369 -1.608; H -1.366 -2.785 -1.171; H -1.744 -3.435 -2.545; O -0.451 -3.670 4.164; H 0.214 -3.807 4.857; H -1.224 -4.185 4.448; O -3.214 -1.270 1.685; H -3.657 -2.121 1.819; H -3.221 -1.136 0.713; O 1.643 0.222 -5.298; H 1.218 -0.358 -4.623; H 1.878 -0.376 -6.022; O -0.932 -1.061 3.304; H -0.784 -1.965 3.659; H -1.706 -1.143 2.696"}, {"species": "[Ru(OH)₃(H₂O)₃]⁺", "spin": "triplet", "spins_tried": ["triplet", "singlet"], "ωB97M-V_⟨S²⟩": 2.009, "coordination_number": 6, "shape": "octahedral", "opposite_each_other": ["H₂O and OH", "H₂O and OH", "H₂O and OH"], "bonds_to_the_centre": [{"donor": "OH", "B3LYP-D4_lengths_Å": [1.884, 1.901, 1.92], "ωB97M-V_bond_orders": [0.82, 0.82, 0.74]}, {"donor": "H₂O", "B3LYP-D4_lengths_Å": [2.131, 2.136, 2.152], "ωB97M-V_bond_orders": [0.26, 0.26, 0.26]}], "ωB97M-V_charges_e": {"Ru": 1.66, "H₂O, on average": 0.18, "OH, on average": -0.41}, "ωB97M-V_spin_on_the_centre": 1.59, "most_positive_proton": {"on": "O", "ωB97M-V_charge_e": 0.447, "B3LYP-D4_bond_length_Å": 0.973}, "ωB97M-V_levels_eV": {"highest filled": -10.071, "lowest empty": -1.355}, "ωB97M-V_dipole_D": 9.4, "ωB97M-V_SMD_solvation_energy_kJ_per_mol": -371.8, "B3LYP-D4_zero_point_energy_kJ_per_mol": 307.5, "symmetry_number": 3, "searched": {"relaxations by the learned potential": 660, "constitutions ranked by DFT": 28, "forms that DFT began to relax": 18}, "other_forms": [{"form": "[Ru(OH)₃(H₂O)₂]⁺", "spin": "singlet", "shape": "trigonal bipyramidal", "donors": {"OH": 3, "H₂O": 2}, "free_energy_above_it_with_no_outer_waters_kJ_per_mol": {"ωB97M-V": -13.7, "PBE0-D3(BJ)": -8.5, "r²SCAN-D4": 5.4, "LC-ωPBE-D3(BJ)": -4.1}}, {"form": "[Ru(OH)₃(H₂O)₃]⁺", "spin": "singlet", "shape": "octahedral", "donors": {"OH": 3, "H₂O": 3}, "free_energy_above_it_with_no_outer_waters_kJ_per_mol": {"ωB97M-V": 4.5, "PBE0-D3(BJ)": 15.7, "r²SCAN-D4": 16.8, "LC-ωPBE-D3(BJ)": 20.7}}], "B3LYP-D4_harmonic_wavenumbers_cm⁻¹": "114 119 139 141 158 161 178 186 204 233 239 259 285 347 364 370 377 391 505 526 554 594 620 655 726 734 764 883 984 1082 1585 1589 1621 3708 3713 3718 3721 3738 3750 3788 3794 3795", "B3LYP-D4_atoms_Å": "Ru 0.000 0.000 0.000; O 0.449 -1.763 1.149; O -0.539 -1.353 -1.556; O 1.850 0.041 -0.515; O -0.598 1.377 -1.137; O 0.441 1.139 1.457; O -1.947 -0.217 0.851; H -0.158 -1.915 1.895; H -1.272 -1.962 -1.358; H 0.178 -1.899 -1.925; H -2.678 -0.333 0.219; H -2.211 0.508 1.444; H 1.347 -1.771 1.524; H 2.012 -0.502 -1.304; H -0.363 2.262 -0.807; H 1.378 1.401 1.398", "forms_compared_with_outer_waters": {"about": "Each is from its own search, and as DFT left it. Their free energies are by ωB97M-V and the learned potential's vibrations, and are unsure by about 10 kJ/mol. ", "forms": [{"form": "[Ru(OH)₃(H₂O)₃]⁺", "spin": "triplet", "shape": "octahedral", "donors": {"H₂O": 3, "OH": 3}, "free_energy_kJ_per_mol": 0}, {"form": "[Ru(OH)₃(H₂O)₂]⁺", "spin": "singlet", "shape": "trigonal bipyramidal", "donors": {"OH": 3, "H₂O": 2}, "free_energy_kJ_per_mol": 12}]}, "its_clusters_with_outer_waters": [{"hydrogen_bonds_given_to_the_outer_waters": 9, "hydrogen_bonds_taken_from_them": 4, "ωB97M-V_charge_on_them_e": 0.37, "B3LYP-D4_bonds_to_the_centre_Å": {"OH": [1.898, 1.938, 1.948], "H₂O": [2.092, 2.096, 2.102]}, "ωB97M-V_chemical_potential_less_that_with_no_outer_waters_kJ_per_mol": -41.5}, {"hydrogen_bonds_given_to_the_outer_waters": 7, "hydrogen_bonds_taken_from_them": 4, "ωB97M-V_charge_on_them_e": 0.35, "B3LYP-D4_bonds_to_the_centre_Å": {"OH": [1.913, 1.93, 1.956], "H₂O": [2.049, 2.081, 2.092]}, "ωB97M-V_chemical_potential_less_that_with_no_outer_waters_kJ_per_mol": -52.3}], "the_first_cluster's_B3LYP-D4_atoms_Å": "Ru 0.000 0.000 0.000; O 0.237 -1.664 1.245; O -0.269 -1.401 -1.535; O 1.924 0.019 -0.234; O -0.337 1.364 -1.277; O 0.168 1.195 1.529; O -2.064 -0.088 0.385; H -0.502 -1.864 1.888; H -1.073 -1.959 -1.372; H 0.537 -1.977 -1.655; H -2.448 -0.951 0.056; H -2.302 0.064 1.331; H 1.087 -1.630 1.775; H 2.197 -0.637 -0.903; H -0.075 2.258 -0.955; H 1.075 1.183 1.910; O -1.734 -2.166 2.971; H -1.428 -2.573 3.797; H -1.938 -1.226 3.190; O -1.968 0.539 3.017; H -2.448 1.260 3.449; H -1.124 0.919 2.653; O 3.189 2.361 0.143; H 2.766 1.500 -0.115; H 2.442 2.991 0.123; O -2.713 1.178 -2.640; H -2.509 1.492 -3.533; H -1.856 1.234 -2.148; O -4.231 -1.124 -2.673; H -3.696 -0.291 -2.660; H -5.124 -0.853 -2.411; O 2.545 -1.506 2.531; H 2.735 -0.536 2.590; H 2.576 -1.842 3.439; O 0.563 3.564 0.184; H 0.057 4.365 0.387; H 0.320 2.903 0.874; O -3.362 -3.780 1.387; H -4.288 -3.726 1.666; H -2.869 -3.202 2.014; O 2.132 -2.473 -1.701; H 2.579 -2.861 -0.903; H 2.541 -2.882 -2.477; O 3.383 -3.305 0.557; H 3.145 -2.663 1.264; H 3.093 -4.166 0.894; O -2.670 -2.343 -0.820; H -3.038 -2.955 -0.136; H -3.380 -2.069 -1.449; O 2.808 1.208 2.598; H 3.046 1.724 3.382; H 3.113 1.727 1.812"}], "notes_on_the_results": {"doubts": ["[RuO₂(OH)(H₂O)₂]⁺: Its closed shell is unstable: letting the spins polarise lowers PBE0's energy by 0.09 eV in a small basis, but the energies are the closed shell's.", "[RuO₂(OH)(H₂O)₂]⁺: In a cluster with outer waters: Its closed shell is unstable: letting the spins polarise lowers PBE0's energy by 0.10 eV in a small basis, but the energies are the closed shell's.", "[RuO₂(OH)(H₂O)₂]⁺: In a cluster with outer waters: Its closed shell is unstable: letting the spins polarise lowers PBE0's energy by 0.08 eV in a small basis, but the energies are the closed shell's."]}, "run_times": ["a search by a learned potential (OrbMol-v2, with a cheap continuum), with single points by B3LYP-D4 in C-PCM water in PySCF, 6 runs (3 to 16 atoms): 18 to 226 s each on 8 vCPUs (AMD EPYC).", "relaxation of the likeliest forms by B3LYP-D4 in C-PCM water, in PySCF, 8 runs (11 to 16 atoms): 221 to 988 s each on 8 vCPUs (AMD EPYC, Intel Xeon).", "a search by a learned potential (OrbMol-v2, with a cheap continuum), with single points and forces by B3LYP-D4 in C-PCM water in PySCF, 5 runs (14 to 17 atoms): 123 to 193 s each on 8 vCPUs (AMD EPYC).", "relaxation of the likeliest forms by B3LYP-D4 in C-PCM water, in PySCF (3 atoms): 17 s on 4 vCPUs (AMD EPYC).", "vibrations by B3LYP-D4 in C-PCM water, in PySCF, 5 runs (2 to 13 atoms): 5 to 342 s each on 4 vCPUs (AMD EPYC, Intel Xeon).", "def2-TZVPD single points in PySCF, in four functionals in SMD water, and in ωB97M-V also in C-PCM and a vacuum, 19 runs (2 to 16 atoms): 5 to 591 s each on 4 vCPUs (AMD EPYC, Intel Xeon).", "vibrations by B3LYP-D4 in C-PCM water, in PySCF, 4 runs (14 to 16 atoms): 185 to 352 s each on 16 vCPUs (AMD EPYC).", "a search for forms with more bound waters by a learned potential (OrbMol-v2, with a cheap continuum), with single points by B3LYP-D4 in C-PCM water in PySCF (14 atoms): 60 s on 8 vCPUs (AMD EPYC).", "a search of outer waters by a learned potential (OrbMol-v2, with a cheap continuum), 8 runs (47 to 52 atoms): 495 to 949 s each on 32 vCPUs (AMD EPYC, Intel Xeon).", "relaxation with outer waters by B3LYP-D4 in C-PCM water, in PySCF, 12 runs (47 to 52 atoms): 474 to 1,392 s each on 16 vCPUs (AMD EPYC, Intel Xeon).", "a search of outer waters by a learned potential (OrbMol-v2, with a cheap continuum), with a closed-shell stand-in for the centre, 4 runs (47 atoms): 1,024 to 1,181 s each on 32 vCPUs (AMD EPYC).", "def2-TZVPD single points in PySCF, in three functionals in SMD water, 8 runs (47 to 52 atoms): 1,124 to 1,750 s each on 16 vCPUs (AMD EPYC, Intel Xeon).", "vibrations with outer waters by B3LYP-D4 in C-PCM water, in PySCF, 10 runs (47 to 52 atoms): 1,158 to 2,499 s each on 32 vCPUs (AMD EPYC, Intel Xeon).", "relaxation by B3LYP-D4 in C-PCM water, in PySCF (2 atoms): 17 s on 4 vCPUs (AMD EPYC)."]}